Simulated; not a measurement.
{"title": "the first reaction of Cl• near the Si–Si dimer bond of (*Si)₂(*SiCl)SiCl, on Si(100)-(2×1), with one Cl on each dimer atom (doped with As)", "sort": "an etchant's first reaction at a bond", "process": "chemical etching, by neutral molecules or atoms in a vacuum, with no ions, light or solvent", "equation": "the surface + Cl(g) → Cl (on the site's own Si49 and its neighbour Si52), with none of the surface's bonds parted", "notation": "A star marks an atom that is bound to the rest of the solid, a dot a dangling bond, and (g) one molecule or atom in the gas.", "surface": "Si(100)-(2×1), with one Cl on each dimer atom. As took the place of one Si atom below the surface, two bonds from the reacting atom. The cell is neutral.", "molecules": ["Cl, chlorine atom"], "method": {"slab": "The slab was cut from the bulk crystal, with 7 atomic layers and an H-capped back. The lowest 2 layers and their H are held. For this record DFT relaxed all but the 32 held atoms of the slab's 80 (Si₅₅AsH₁₆Cl₈), in a periodic cell of 10.87 by 10.87 Å at 90° (1.18 nm²) that is 27.5 Å high. The cell's sides and the held atoms' places were set beforehand, with our DFT code, another plane-wave PAW code.", "dft": "Plane-wave PAW DFT in VASP 6.6.1, with a cutoff of 500 eV, a 2×2 mesh of k-points shifted from Γ by 0.5 and 0.5 of a step, Gaussian smearing of 0.01 eV and a dipole correction. Each gas is one molecule in a box, at the same cutoff. The PAW datasets are VASP's As_GW, Cl_h, H_GW and Si, whose projectors are applied in real space on slabs. Structures were converged on r²SCAN+rVV10's own forces, to 0.03 eV/Å unless a doubt says otherwise, by our optimiser, in which a learned potential only chooses the next point. Each energy is then a single point from a fresh start, with its total moment held at a whole number. Where a closed shell on a slab had orbitals that polarise easily, or a narrow gap, a start with opposed moments was tried too, and a triplet if that won, if the gap was narrow or, in r²SCAN+rVV10, if one atom had filled and empty levels close together. A molecule with a small gap was tried at other total moments. Other methods began from r²SCAN+rVV10's moments, and on a slab kept an open shell's total. The lowest state is given, and that search can miss a lower one. The values in HSE06-D3(BJ), rev-vdW-DF2 and RPBE are such single points on r²SCAN+rVV10's structures, and not those methods' own minima or saddles. RPBE has no dispersion term, so can put a state that dispersion binds, as it does a large adsorbed molecule, far too high. Short launches in RPBE start each run, seed its spins, and print the charges of r²SCAN+rVV10's orbitals, which they then hold still. Their energies and forces, of which VASP can warn, aren't used. HSE06's exact exchange is on VASP's coarser grid (PRECFOCK = Fast), which by an estimate puts about 1% of such cases off by 0.02 to 0.05 eV, or over 10% of a small value.", "search": "Paths were searched with the potential PET-MAD (PET-MAD-S 1.6, learned from r²SCAN without spin), with D3(BJ) added. From 2 choices of reacting atoms it relaxed 96 poses with the bonds half made, tried to climb from 2 of them to saddles, and drove the bonds from 10 other starts, and found 10 paths, repeats included. The choices were of these sorts: at the reacting atom; at its neighbour. One of the lowest paths was then tried in DFT. A lower path, or another reaction altogether, may exist. Any barrier between the gas and the path's start wasn't searched for in DFT. Beside those counts, a second search from 22 new starts, with another learned potential, offered DFT no further path. Paths that begin after some other reaction were refused. That was so for 2 of the first search's tries, so another reaction may come first.", "zero_point_terms": "They are harmonic, from the vibrations of 6 atoms at and around the reacting bonds, with all the others held. DFT's are from central differences of 0.03 Å, which soften the turning of an X–H, so that a free H₂'s or HF's reads up to about 200i cm⁻¹. "}, "known_errors": ["For five abstractions of H from silanes and germane by H or Br atoms in the gas, whose measured activation energies are 0.03 to 0.22 eV, r²SCAN+rVV10 and HSE06-D3(BJ) gave no barrier, and CCSD(T) on r²SCAN+rVV10's paths was 67% too low, so all missed our mark. The highest step of one atom's removal didn't predict the measured activation energies of eight whole etches of Si and SiO₂, and missed our mark. Three of those, all by halogens or their atoms, had a stage for which no path to a stable product was found, and the other five were off by 0.8 eV on average (about 80%). These checks, and any counts of repeated searches, are from calculations in our DFT code, another code. The quickest 26 of 28 steps that were searched afresh in both codes had the same sort of outcome, though in one a search found only a part of the path. Their r²SCAN+rVV10 barriers and other energies differed by a mean 0.018 eV (under 2%), and by at most 0.05 eV but for two reaction energies (0.13 and 0.28 eV), whose searches probably found different products. The other 2 weren't compared.", "In a random 44 steps with a whole barrier, a harder search from another seed moved that by a mean 0.04 eV (3%), and lowered no highest saddle by over 0.05 eV, but in two it found only a barrier 0.3 or 0.5 eV (5 or 48%) higher. Of eight with a partial or stray path, it lowered one by 1.05 eV (75% of those barriers' mean). Of 11 with no barrier, it gave a saddle in one. ", "Energies are electronic ones, extrapolated to no smearing, with no zero-point, thermal or entropy terms and no spin–orbit coupling. They hold for this slab and coverage, and the slab's size wasn't varied for this case.", "Only this bond was searched, so the etchant may react more easily at another. ", "One dopant atom in so small a slab is very heavy doping (about 2% of its Si atoms), with no depletion layer. Where its carrier leaves the band for the reacting site, the k-mesh is coarse: in our DFT code a finer one lowered two such barriers on B-doped Si by 0.09 eV (6%). "], "doubts": ["Semilocal DFT spreads an unpaired electron too widely, which usually lowers a radical's barriers, and can remove them.", "Spin–orbit coupling is left out. It lowers a free halogen atom more than a bound one, so energies from the gas are too low, slightly for Cl and most for I.", "Some of these results are doubtful; see the notes after them."], "reacting_bonds": {"mechanism_searched": "A search for the cleavage of just this bond found no path from the whole etchant and surface. So this one asked only for the radical's binding to either of its atoms, and the equation tells what followed.", "how_the_search_began": "at its neighbour", "bonds_to_form": ["Si52–Cl81"]}, "outcome": "No barrier was found along this path. DFT followed it downhill to the reacted state. It starts 0.70 eV below the reactants apart, with the gas's nearest atom 3.6 Å from one of the surface's.", "values": [{"quantity": "barrier from the path's start to its end", "definition": "No saddle was found, in r²SCAN+rVV10. The other methods didn't test that.", "eV": {"r²SCAN+rVV10": 0.0}}, {"quantity": "reaction energy", "definition": "The energy of the path's end less that of the reactants apart. It's negative where the step releases energy. The product is the minimum in which this path ends, and may not be the lowest.", "eV": {"r²SCAN+rVV10": -2.41, "HSE06-D3(BJ)": -2.41, "rev-vdW-DF2": -2.53, "RPBE": -1.72}, "agreement": "The slab's 3 methods with dispersion agree on the sign, and span 0.12 eV, or 5% of r²SCAN+rVV10's value. RPBE, without dispersion, has the same sign as r²SCAN+rVV10.", "zero_point_term_to_add_eV": {"r²SCAN+rVV10": 0.02}}], "notes": ["HSE06-D3(BJ)'s values, and any that build on them, are less sure for the surface before the step, where r²SCAN+rVV10's gap is under 0.3 eV, since exact exchange on so few k-points can open a false gap."], "states": {"about": "All of these are r²SCAN+rVV10's, unless a key names another method. An atom's number is its place in the cell, and a bonded neighbour is any atom within about 1.3 times the sum of the covalent radii, which at a saddle can be a mere contact. Energies count from the surface before the step, with any arriving gas far away. An atom's moment is that within its Voronoi cell. A slab's gap and edges are those of the whole thin slab at its k-points, surface states and underside included, so they aren't the material's own. Those points omit Γ, so they can overstate even the slab's gap, and serve only to compare states. The dipole is the whole cell's, and is positive where its positive end is on top. Bader's charges are left out where their basins were doubtful, and on a slab with covalent bonds between like atoms, where their signs can mislead. Hirshfeld's are on another scale, and are usually several times smaller. ", "in_order": [{"state": "the surface before the step", "is": "a minimum", "bonded_neighbours_Å": {"Si52": "Cl76 2.06, Si43 2.34, Si44 2.35, Si49 2.41"}, "hirshfeld_charges_e": {"Si52": 0.09}, "moments_muB": {"cell": 1.0}, "gap_eV": {"r²SCAN+rVV10": 0.0, "HSE06-D3(BJ)": 0.0}, "dipole_e_Å": -0.64}, {"state": "the arriving gas", "is": "an atom of Cl", "bonded_neighbours_Å": {"Cl81": "none"}, "hirshfeld_charges_e": {"Cl81": 0.0}, "moments_muB": {"molecule": 1.0, "Cl81": 1.0}}, {"state": "the path's start", "is": "no minimum, but the point from which DFT's free relaxation began, as the potential's search placed it", "energy_eV": -0.7, "lengths_Å": {"Si52–Cl81": 5.0}}, {"state": "the path's end", "is": "a minimum", "energy_eV": -2.41, "lengths_Å": {"Si52–Cl81": 2.62}, "bonded_neighbours_Å": {"Si52": "Cl76 2.07, Cl81 2.62, Si43 2.37, Si44 2.39, Si49 2.40", "Cl81": "Si52 2.62, Si49 2.63"}, "hirshfeld_charges_e": {"Si52": 0.09, "Cl81": -0.16}, "gap_eV": {"r²SCAN+rVV10": 1.39, "HSE06-D3(BJ)": 1.83}, "dipole_e_Å": -0.93, "other_bonds_since_the_reactants": "Si49–Cl81 formed"}]}, "structures": {"about": "Positions in Å of the reacting groups and the atoms that hold them, with the vacuum along +z. The minima and saddles are r²SCAN+rVV10's. The slab is periodic in its plane, so two bonded atoms may be printed a cell apart.", "the path's start": "Si43 4.00 1.42 13.73; Si44 6.74 4.12 13.75; Si49 3.21 4.91 14.94; Si52 4.91 3.20 14.94; Cl76 5.41 2.75 16.86; Cl81 2.94 2.73 19.51", "the path's end": "Si43 4.00 1.42 13.81; Si44 6.71 4.09 13.75; Si49 3.21 4.92 15.05; Si52 4.91 3.21 15.05; Cl76 6.11 2.69 16.65; Cl81 2.90 2.89 16.70"}, "notes_on_the_results": {"doubts": ["In the surface before the step the slab has no gap over its k-points, as where a carrier spreads through it, so its total moment is only the one that was imposed. "]}, "run_times": ["r²SCAN+rVV10 relaxation in VASP, with the learned potential PET-MAD choosing the steps (80 atoms): 1,641 s on 16 vCPUs (AMD EPYC).", "r²SCAN+rVV10 single point in VASP, after a rough start in RPBE, 8 runs (80 to 81 atoms): 345 to 10,055 s each on 32 vCPUs (AMD EPYC, Intel Xeon).", "search for the step's paths with the learned potential PET-MAD and D3(BJ), 2 runs (81 atoms): 310 to 557 s each on 16 vCPUs (AMD EPYC).", "starts for a second search with the learned potential PET-MAD and D3(BJ), 2 runs (81 atoms): 135 to 253 s each on 8 vCPUs (AMD EPYC).", "searches for saddles and their ends with a learned potential, and not DFT, 2 runs (81 atoms): 10 to 70 s each on one shared H100.", "search for the lowest product with the learned potential PET-MAD and D3(BJ) (81 atoms): 179 s on 16 vCPUs (AMD EPYC).", "r²SCAN+rVV10 relaxation in VASP, with the learned potential PET-MAD choosing the steps, 5 runs (80 to 81 atoms): 456 to 14,377 s each on 32 vCPUs (AMD EPYC).", "r²SCAN+rVV10 relaxation of a molecule in VASP, with the learned potential PET-MAD choosing the steps (1 atoms): 99 s on 8 vCPUs (AMD EPYC).", "r²SCAN+rVV10 single point of a molecule in VASP, after a rough start in RPBE (1 atoms): 266 s on 8 vCPUs (AMD EPYC).", "rev-vdW-DF2 single point of a molecule in VASP, after a rough start in RPBE (1 atoms): 163 s on 8 vCPUs (Intel Xeon).", "RPBE single point of a molecule in VASP, after a rough start in RPBE (1 atoms): 61 s on 8 vCPUs (Intel Xeon).", "HSE06-D3(BJ) single point of a molecule in VASP, after a rough start in RPBE (1 atoms): 149 s on 8 vCPUs (Intel Xeon).", "rev-vdW-DF2 single point in VASP, after a rough start in RPBE, 2 runs (80 atoms): 331 to 364 s each on 32 vCPUs (AMD EPYC, Intel Xeon).", "RPBE single point in VASP, after a rough start in RPBE, 2 runs (80 atoms): 170 to 227 s each on 32 vCPUs (AMD EPYC).", "HSE06-D3(BJ) single point in VASP, after a rough start in RPBE, 4 runs (80 to 81 atoms): 939 to 4,205 s each on 32 vCPUs (AMD EPYC).", "rev-vdW-DF2 single point in VASP, after a rough start in RPBE, 2 runs (81 atoms): 238 to 930 s each on 16 vCPUs (AMD EPYC).", "RPBE single point in VASP, after a rough start in RPBE, 2 runs (81 atoms): 187 to 681 s each on 16 vCPUs (AMD EPYC).", "r²SCAN+rVV10 force constants by finite differences in VASP, 4 runs (80 to 81 atoms): 3,800 to 10,705 s each on 32 vCPUs (AMD EPYC, Intel Xeon).", "r²SCAN+rVV10 force constants by finite differences in VASP (1 atoms): 495 s on 8 vCPUs (Intel Xeon).", "r²SCAN+rVV10 search for saddles and their ends in VASP, with the learned potential PET-MAD choosing the steps (81 atoms): 10,275 s on 32 vCPUs (AMD EPYC).", "search for open lines to the bond with the learned potential PET-MAD and D3(BJ) (81 atoms): 606 s on 16 vCPUs (AMD EPYC).", "r²SCAN+rVV10 search for a direct attack in VASP, with the learned potential PET-MAD choosing the steps, 8 runs (81 atoms): 8,613 to 30,474 s each on 32 vCPUs (AMD EPYC, Intel Xeon).", "search for an intact product with the learned potential PET-MAD and D3(BJ) (81 atoms): 223 s on 16 vCPUs (Intel Xeon)."]}